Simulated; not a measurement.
{"formula": "MgAg4Au4", "space_group": "I4/mmm", "property": "optical response and colour of a metal", "method": {"name": "r²SCAN", "program": "dft", "known_error": "In our tests on 21 metals, its reflectance near 633 nm missed the measured one by 4 percentage points in the median, but by 19 to 28 in copper, TiN and AuAl₂, and in an earlier test by 38 in VN."}, "notes": ["The spectrum is that of independent particles, without local fields or spin–orbit coupling. The free electrons' damping isn't calculated, but taken as 0.1 eV. The transitions between bands are smeared by 0.1 eV, and their lifetimes, which would smooth peaks and dips, are left out.", "A reflectance is a flat surface's at normal incidence, and the colour is that of its mirror reflection in daylight. They and ε are means over polarisations. The film is free-standing and has that mean ε, and the sunlight is AM1.5G. The sphere is far smaller than the wavelength, and a value for a range is a mean over photon energy.", "r²SCAN puts the filled d bands of Ag and Au too high, so any transitions from them begin too low, in a true metal by some tenths of an eV.", "The lowest plasmon is taken as the first energy at which ε₁ rises through zero with an ε₂ under 2, or under 5 if that zero is sharp."], "values": {"unscreened_plasma_energy_of_free_electrons_eV": 7.45, "least_unscreened_plasma_energy_over_polarisations_eV": 7.02, "polarisation_of_plasmon_and_onset": "along c", "lowest_plasmon_eV": null, "interband_onset_eV": null, "reflectance_percent": {"450 nm": 53, "550 nm": 81, "633 nm": 89, "650 nm": 90}, "permittivity_at_633_nm": {"ε1": -16, "ε2": 4.2}, "interband_ε2": {"0.5 eV": 71, "0.75 eV": 50, "1 eV": 23, "1.25 eV": 11, "1.5 eV": 6.6, "2 eV": 3.4, "3 eV": 5.5, "5 eV": 4.0}, "plasmonic_quality_−ε1/ε2_at_633_nm": 3.8, "colour_CIELAB": {"L*": 92, "a*": -2, "b*": 22, "C*": 22}, "sunlight_absorbed_by_an_opaque_piece_percent": 17, "daylight_through_a_10_nm_film_percent": 51, "width_of_hyperbolic_range_eV": 0.0, "absorption_of_a_small_sphere_in_water_um2_per_um3": {"400 to 700 nm": 34, "700 to 1350 nm": 1.2}, "mean_interband_ε2_from_800_to_2500_nm": 29}, "structure": {"cell": {"a": 8.699, "c": 4.129}, "sites": [["Mg", "2a", 0, 0, 0], ["Ag", "8h", 0.3342, 0.3342, 0], ["Au", "8i", 0.3283, 0, 0]], "relaxed_in": "r²SCAN", "starting_structure": "a calculated one from the Alexandria database"}, "ground_state": {"method": "r²SCAN", "program": "dft", "energy_above_hull_meV_per_atom": 50, "magnetic_order": "none"}, "notes_on_the_results": {"notes": ["The free electrons' plasma energy is 7.45 eV (7.0 across c and 8.2 along c). The plasmon is given for light polarised along c, where the crystal conducts best. That polarisation's ε₁ first rises through zero at 7.16 eV, but with an ε₂ of 2.6 that is too damped to count as a plasmon. With such a loss a zero counts only if its width is under a fifth of its energy, and this one's width is more than that energy. That polarisation has no plasmon up to 23 eV.", "Up to 8 eV, the mean ε₂ of the transitions between bands has a local peak of 6.1 at 3.6 eV. For light polarised along c, the ε₂ of the transitions between bands is already over 1 at 0.3 eV, the lowest energy that is looked at, so no onset is given.", "At 633 nm, depending on the polarisation, it reflects 87% across c and 92% along c, a contrast of 4 points by the unrounded values.", "The absorption of a small sphere of it in water has no strong, clear peak between 0.5 and 5 eV, but rises to 95 μm² per μm³ by 5 eV. The sphere's plasmon needs ε₁ near −3.5 and a small ε₂.", "From 6.82 eV to 7.15 eV, ε₁ is negative for one polarisation and positive for another. But to count as hyperbolic it has to be larger in size than ε₂ in both, and no such range is 0.05 eV wide. Within that stretch it comes nearest at 7.05 eV, where ε is 0.06 + 2.7i across c and −0.05 + 2.6i along c."]}, "run_times": {"this_property": ["r²SCAN single point with independent-particle optics (9 atoms, 375 k-points, 130 bands, k·p interpolation between the k-points): 70 s on 4 vCPUs (AMD EPYC)."]}}